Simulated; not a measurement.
{"formula": "GdCu3Fe4O12", "space_group": "Im-3", "property": "magnetic ordering temperature, exchange couplings and magnons", "method": {"name": "r²SCAN linear response, with a classical Monte Carlo", "program": "The DFT code and UppASD 6.0.2"}, "notes": ["These values belong to the calculated collinear order, which may well not be the real one, and another order would have others.", "The spins are turned slightly, with all the electrons free to relax, and the energy is mapped on E = −Σ J e·e over pairs of unit vectors, so a positive J favours parallel spins.", "The response leaves out the U with which the crystal was relaxed.", "The Curie–Weiss temperature is much rougher than an ordering temperature, and can have the wrong sign where couplings compete.", "A coupling's neighbours are the number of such pairs that an atom of its first site has, on average.", "The remaining notes are on the crystal's structure and ground state.", "The measured crystal that matches it was made under high pressure, and may be only metastable at normal pressure.", "In our tests on oxides, the gap in r²SCAN with a U missed measured ones by 0.5 eV on average, and was about as often too wide as too narrow.", "r²SCAN+U can choose the wrong magnetic order, or give one to a crystal that really has none."], "caution": "Some of these results are doubtful; see the notes after them.", "structure": {"cell": {"a": 7.381}, "sites": [["Gd", "2a", 0, 0, 0], ["Cu", "6b", 0, 0.5, 0.5], ["Fe", "8c", 0.25, 0.25, 0.25], ["O", "24g", 0, 0.1659, 0.3088]], "relaxed_in": "r²SCAN+U (U = 3 eV on Cu and 2.5 eV on Fe)", "starting_structure": "a measured one from the Crystallography Open Database"}, "values": {"neel_temperature_K": 561, "mean_field_temperature_K": 781, "curie_weiss_temperature_K": -555, "model_keeps_the_order": true, "magnon_bandwidth_meV": 92, "mean_spins_with_what_they_induce_μB": {"Gd": 6.99, "Fe": 4.69}, "chief_couplings": [{"pair": "Gd–Fe", "distance_Å": 3.2, "neighbours": 8, "spins": "half opposed", "J_meV": -2.6}, {"pair": "Fe–Fe", "distance_Å": 3.69, "neighbours": 6, "spins": "opposed", "J_meV": -33.4}, {"pair": "Fe–Fe", "distance_Å": 5.22, "neighbours": 6, "spins": "parallel", "J_meV": -1.8}, {"pair": "Fe–Fe", "distance_Å": 5.22, "neighbours": 6, "spins": "parallel", "J_meV": 1.0}, {"pair": "Fe–Fe", "distance_Å": 7.38, "neighbours": 6, "spins": "parallel", "J_meV": 1.2}]}, "measured": ["Measured: Néel temperature 240 K (perovskite, approximate)."], "ground_state": {"method": "r²SCAN+U", "program": "dft", "energy_above_hull_meV_per_atom": 35, "magnetic_order": "antiferromagnetic", "kind_of_order_is_decided_in_this_method": null}, "notes_on_the_results": {"notes": ["In this calculation it is an insulator.", "All of one atom's couplings add up to: Gd +0.42, Fe +202 meV. In such a sum each counts as positive where it favours this order. The model fades them out between 7 and 14 Å, and each sum is of the faded ones, though the chief couplings are given whole. In the model, parallel spins lie 168 meV per spin above this order, with the structure held.", "This order isn't quite stable in the model, but cooling it in UppASD finds nothing that is lower by a thousandth of its energy.", "The magnons are from linear spin-wave theory without anisotropy, and a softer mode lies below the long waves, so no speed is given for them.", "The response is on a k-mesh of 125 points, with a smearing of 0.05 eV.", "With the same couplings, quantum spins that all had one S would have mean-field and Curie–Weiss temperatures (S + 1)/S times as large as these classical ones. But the model's moments differ in size, and if the real spins do too, no such factor holds.", "For Cr, Mn, Fe and Ni, r²SCAN's couplings are usually too strong (judging by Alaei et al., arXiv:2504.15764). Classical spins order too low, which partly hides that in the temperature.", "The remaining notes are on the crystal's structure and ground state.", "Whether the kind of order is decided isn't given, since it didn't pass our checks."]}, "run_times": {"this_property": ["r²SCAN single point (40 atoms, 54 k-points, spin-polarised, light settings): 57 s on 16 vCPUs (AMD EPYC).", "r²SCAN single point with exchange couplings (40 atoms, 5×5×5 k-mesh, spin-polarised): 22 min on 16 vCPUs (Intel Xeon).", "UppASD, classical Heisenberg Monte Carlo temperature scan with the model's ground state and spin waves (10 spins and 1,474 couplings per cell, supercells of some thousands of spins): 4.2 min on 2 vCPUs (AMD EPYC).", "Together these used 6.3 vCPU-hours."]}}